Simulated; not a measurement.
{"formula": "YCrC2", "space_group": "P6_3/mmc", "property": "altermagnetism and spin splitting", "method": {"name": "r²SCAN", "program": "dft", "known_error": "Its classing of a given order agreed with a second analysis for all 137 antiferromagnets in our tests, so it is as sure as the calculated order and structure."}, "notes": ["The remaining notes are on the crystal's structure and ground state.", "r²SCAN puts the magnetic metals Cr, Fe and Co too low in energy beside many of their compounds, so one that has been made can seem unstable, most of all where that element is among its competing phases.", "r²SCAN can give a metal moments that are too large, or that the real one lacks, and can choose the wrong order."], "caution": "The crystal's structure or ground state is in some doubt; see the notes after the results.", "values": {"is_altermagnet": false, "largest_spin_moment_within_a_sphere_μB": 1.58}, "structure": {"cell": {"a": 3.401, "c": 9.581}, "sites": [["Y", "2a", 0, 0, 0], ["Cr", "2c", "1/3", "2/3", 0.25], ["C", "4f", "1/3", "2/3", 0.6725]], "relaxed_in": "r²SCAN", "starting_structure": "a calculated one from the Open Quantum Materials Database"}, "ground_state": {"method": "r²SCAN", "program": "dft", "energy_above_hull_meV_per_atom": 46, "magnetic_order": "antiferromagnetic"}, "notes_on_the_results": {"notes": ["In the calculated order, spins are opposed in 2/3 of the Cr–Cr pairs at 3.40 Å. The real crystal's pattern can be another.", "It isn't an altermagnet, since a translation takes one spin's atoms to the other's, which makes the two spins' bands the same at every k-point. None of the orders that were searched is one.", "The remaining notes are on the crystal's structure and ground state.", "In its magnetic order, a distortion shifts atoms by up to 0.02 Å, which is averaged out in the structure that is given."]}}